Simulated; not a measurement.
{"formula": "Ag3ZnAl4", "space_group": "Immm", "property": "orbital make-up of the electronic states", "method": {"name": "r²SCAN, with Löwdin's projections of the states", "program": "our DFT code", "known_error": "In our tests on 61 crystals, our DFT code and VASP agreed within 0.05 eV on a centre and 1 point on a share nine times in ten, but another choice of orbitals often changes a share by 10 to 60% of itself, and typically moves a centre by 0.1 eV, or by 0.3 for an early metal's d and 0.7 for a metal's p."}, "notes": ["Our DFT code projects the states on free atoms' orbitals, made orthogonal by Löwdin's method, and our own script averages over energy, so counts and shares are approximate.", "A shell's centre is the mean energy of the middle 80% of its filled states, over all its element's atoms, and its marks are the means around their 10% and 90% points. Its count includes its share of the bonds, so a formally empty shell has one too.", "In our tests against measurement (in arXiv:1505.05245 and arXiv:2007.11150), r²SCAN put the d states of Zn and Cd 1.6 to 3.2 eV too high.", "Energies are from the Fermi level, and states are counted down to −12 eV, or −17 for Zn 3d and Al 3p. A shell may have gaps between its marks, so its centre is a mean and needn't be a level. Weight in a distant band can pull a mark far out, and the centre too.", "Densities of states are of both spins, and are converged to about 5%, except beside narrow peaks and in dips. Those at the Fermi level are averaged over about 0.1 eV, so beside a steep edge they take in its tail.", "The rest of the states lies in shells that aren't named, such as most elements' outer s, or in no orbital, as between the atoms. Most metals' empty p shells aren't projected on, so their neighbours' counts and shares take in part of that weight."], "values": {"filled_shells": {"Ag 4d": {"electrons_per_atom": 9.7, "centre_eV": -6.04, "lower_mark_eV": -7.2, "upper_mark_eV": -4.7}, "Zn 3d": {"electrons_per_atom": 10.0, "centre_eV": -7.89, "lower_mark_eV": -8.2, "upper_mark_eV": -6.9}, "Al 3p": {"electrons_per_atom": 2.4, "centre_eV": -3.89, "lower_mark_eV": -8.0, "upper_mark_eV": -0.8}}, "states_at_the_fermi_level_per_eV_per_atom": 0.29, "mean_states_per_eV_per_atom_in_ranges_from_the_fermi_level": {"−1.5 to 0 eV": 0.29, "−0.3 to 0 eV": 0.24, "0 to 0.3 eV": 0.27, "0 to 1.5 eV": 0.3}, "shares_at_the_fermi_level_percent": {"Al 3p": 53, "Ag 4d": 7, "the rest": 39}, "states_at_the_fermi_level_per_eV_per_atom_of_its_element": {"Ag 4d": 0.056, "Zn 3d": 0.004, "Al 3p": 0.3}}, "structure": {"cell": {"a": 2.901, "b": 7.245, "c": 13.056}, "sites": [["Ag", "2a", 0, 0, 0], ["Ag", "4j", 0.5, 0, 0.3331], ["Zn", "2c", 0.5, 0.5, 0], ["Al", "8l", 0, 0.3119, 0.3451]], "relaxed_in": "r²SCAN", "starting_structure": "a calculated one from the Alexandria database"}, "ground_state": {"method": "r²SCAN", "program": "our DFT code", "energy_above_hull_meV_per_atom": 83, "magnetic_order": "none"}, "notes_on_the_results": {"notes": ["Within 1.5 eV of the Fermi level the density of states, per eV and atom and averaged over about 0.1 eV, is highest (0.42) at the upper end of that range. Within 1.5 eV of the Fermi level it is lowest (0.22) at +0.40 eV."]}, "run_times": {"this_property": ["Our DFT code, r²SCAN single point with density of states (8 atoms, 13×13×13 k-mesh, 23×23×23 k-mesh for the density of states): 44 s on 16 vCPUs (AMD EPYC)."]}}